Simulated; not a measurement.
{"formula": "SrNiF4", "space_group": "P2_1/c", "property": "orbital make-up of the electronic states", "method": {"name": "r²SCAN+U (U = 2.4 eV on Ni), with Löwdin's projections of the states", "program": "our DFT code", "known_error": "In our tests on eleven compounds of Cr to Ni, VASP's U, which acts on other orbitals than our DFT code's, gave the d states 1 to 9 points more of the valence edge, in one made the lowest empty state another band's, and moved the d states' centre up by up to 0.4 eV and the anion's p down by up to 0.6 in the five where those were compared, while another choice of orbitals often changes a share by 10 to 60% of itself."}, "notes": ["Our DFT code projects the states on free atoms' orbitals, made orthogonal by Löwdin's method, and our own script averages over energy, so counts and shares are approximate.", "A shell's centre is the mean energy of the middle 80% of its filled states, over all its element's atoms, and its marks are the means around their 10% and 90% points. Its count includes its share of the bonds, so a formally empty shell has one too.", "What a shell has below the lowest energy that is counted, as in the 2s bands of N, O and F, is left out, so its count can be short.", "Energies are from the valence-band top, and states are counted down to −12 eV. A shell may have gaps between its marks, so its centre is a mean and needn't be a level. Weight in a distant band can pull a mark far out, and the centre too.", "The U lowers the filled states of the shell that it acts on and raises the empty ones, so these figures depend on its size.", "The shares of the highest filled and the lowest empty state are means over any states that are degenerate with them. Those within 0.3 eV can differ, since a flatter band nearby can outweigh that state.", "The rest of the states lies in shells that aren't named, such as most elements' outer s, or in no orbital, as between the atoms. Most metals' empty p shells aren't projected on, so their neighbours' counts and shares take in part of that weight.", "The empty d shell of Sr is projected on for the shares, and not for the counts.", "The d shell of Sr is wide enough to take in part of the neighbours' states, so its weight in the filled states can be too high.", "The remaining notes are on the crystal's structure and ground state.", "In our tests on five chlorides and bromides, the gap in r²SCAN with a U was up to 1.5 eV too narrow. We have tested no fluoride, whose gap may be several eV too narrow.", "r²SCAN+U can choose the wrong magnetic order, or give one to a crystal that really has none."], "structure": {"cell": {"a": 7.529, "b": 5.588, "c": 7.938, "beta": 102.33}, "sites": [["Sr", "4e", 0.1824, 0.2285, 0.4104], ["Ni", "4e", 0.3289, 0.7256, 0.2029], ["F", "4e", 0.1066, 0.5148, 0.1664], ["F", "4e", 0.1626, -0.0002, 0.1384], ["F", "4e", 0.3287, 0.6735, 0.9501], ["F", "4e", 0.4393, 0.0981, 0.7772]], "relaxed_in": "r²SCAN+U (U = 2.4 eV on Ni)", "starting_structure": "a calculated one from the Alexandria database"}, "values": {"filled_shells": {"Ni 3d": {"electrons_per_atom": 8.1, "centre_eV": -1.54, "lower_mark_eV": -4.5, "upper_mark_eV": -0.1}, "F 2p": {"electrons_per_atom": 5.8, "centre_eV": -2.72, "lower_mark_eV": -4.3, "upper_mark_eV": -1.2}}, "shares_within_0.3_eV_of_the_valence_band_top_percent": {"Ni 3d": 74, "F 2p": 25, "the rest": 1}, "shares_within_0.3_eV_of_the_conduction_band_bottom_percent": {"Ni 3d": 88, "F 2p": 8, "Sr 4d": 1, "the rest": 3}, "shares_of_the_highest_filled_state_percent": {"Ni 3d": 64, "F 2p": 35, "the rest": 1}, "shares_of_the_lowest_empty_state_percent": {"Ni 3d": 87, "F 2p": 7, "Sr 4d": 1, "the rest": 5}}, "ground_state": {"method": "r²SCAN+U", "program": "our DFT code", "energy_above_hull_meV_per_atom": 20, "magnetic_order": "antiferromagnetic"}, "notes_on_the_results": {"notes": ["The remaining notes are on the crystal's structure and ground state.", "Another structure of this formula, one from the Materials Project in space group Cmc2_1, lies 6 meV per atom below the crystal."]}, "run_times": {"this_property": ["Our DFT code, r²SCAN+U single point with density of states, 2 runs (24 atoms, 80 k-points, 560-point k-mesh for the density of states, spin-polarised): 11 min each on 16 vCPUs (AMD EPYC).", "Of these, the runs added for the analysis of the shells (methods run: r²SCAN+U) used 2.9 vCPU-hours.", "Of these, the runs added for the analysis of the band edges (methods run: r²SCAN+U) used 3.0 vCPU-hours.", "A calculation may also rest on runs that weren't added for it."]}}